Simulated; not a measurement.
{"formula": "Na2Pb3S4", "space_group": "C2/m", "property": "refractive index and optical absorption", "method": {"name": "r²SCAN with spin–orbit coupling, by independent particles, with the shift that would give HSE06's gap without the coupling, and without excitons, local fields or phonons", "program": "dft", "known_error": "In our tests it missed 15 measured gaps of compounds of Tl, Pb or Bi by 0.4 eV on average, mostly too low, and eight refractive indices were 4% too high."}, "notes": ["Each transition is smeared by 0.1 eV, which limits how well an onset is placed.", "The remaining notes are on the crystal's structure and ground state.", "Without spin–orbit coupling, the gap in r²SCAN+rVV10 of a compound of Pb, Bi or Po can be far wider than the real one, as it is in PbTe and Bi₂Te₃.", "With spin–orbit coupling a gap in r²SCAN+rVV10 is usually too narrow, so it needn't be nearer the real one than the gap without."], "caution": "Some of these results are doubtful; see the notes after them.", "structure": {"cell": {"a": 13.83, "b": 4.224, "c": 10.797, "beta": 129.23}, "sites": [["Na", "4i", 0.3655, 0, 0.6401], ["Pb", "2a", 0, 0, 0], ["Pb", "4i", 0.175, 0, 0.7804], ["S", "4i", 0.245, 0, 0.3205], ["S", "4i", 0.395, 0, 0.0795]], "relaxed_in": "r²SCAN+rVV10", "starting_structure": "a calculated one from the Alexandria database"}, "values": {"refractive_index_at_long_wavelengths": 2.82, "electronic_permittivity": 7.97, "refractive_index_at_589_nm": 3.5, "refractive_index_at_589_nm_by_polarisation": {"nearly perpendicular to the ab plane": 3.04, "at 10° from a": 3.61, "along b": 3.82}, "birefringence_at_long_wavelengths": 0.355, "birefringence_at_589_nm": 0.781, "abbe_number": null, "onset_of_direct_absorption_at_1_per_μm_eV": 1.85, "onset_above_band_gap_eV": 0.03, "onset_of_direct_absorption_at_10_per_μm_eV": 2.24, "direct_absorption_at_589_nm_per_μm": 6.9, "efficiency_of_an_ideal_solar_cell_0.5_μm_thick_by_direct_absorption_percent": 25.3}, "ground_state": {"method": "r²SCAN+rVV10", "program": "dft", "energy_above_hull_meV_per_atom": 40, "magnetic_order": "none"}, "notes_on_the_results": {"notes": ["Every transition is moved up by 0.36 eV, which without the coupling would make the least direct gap 2.12 eV, as in HSE06. The coupling narrows r²SCAN's least direct gap by 0.28 eV, to 1.48 eV, which the shift makes 1.83 eV. It narrows r²SCAN's band gap by 0.21 eV, and the same change turns the 2.03 eV in HSE06 into 1.82 eV.", "Some polarisation reaches 1 per μm at 1.83 eV, and at 1.94 eV all of them do, a spread of 0.10 eV. The first polarisation lies at 20° from a and the last at 62° from c, 87° apart.", "Up to 9 eV, the mean ε₂, smoothed by 0.1 eV, has peaks of 11 at 4.2 eV and 3.7 at 8.5 eV.", "Light of 589 nm lies above the direct gap, so the index there is the real part of a complex one, which we haven't tested and which can change fast with the wavelength. The mean index rises by 0.1230 from 656 to 486 nm, for an Abbe number of 20.3, which doesn't count, since the crystal absorbs at or near those wavelengths.", "Sunlight (AM1.5G) offers 19.0 mA/cm² above the band gap of 1.82 eV, of which a film 500 nm thick on a mirror, with no reflection at its front, absorbs 18.0. With only the radiative loss of a perfect absorber with that gap, a film's efficiency would be 25.3%.", "Without the coupling, by the same functional and shift, absorption would reach 1 per μm at 2.16 eV, which is 0.13 eV above its band gap of 2.03 eV; the spread between polarisations would be 0.10 eV; the index at 589 nm would be 3.15; a film's efficiency would be 18.1%."]}, "run_times": {"this_property": ["r²SCAN single point, 2 runs (9 atoms): 11 s (48 k-points) and 13 s (180 k-points) on 4 vCPUs (Intel Xeon).", "r²SCAN single point with band energies (9 atoms, 48 k-points, bands at 99 k-points): 6 s on 16 vCPUs (Intel Xeon).", "r²SCAN single point with band energies, 2 runs (9 atoms, 48 k-points): 11 s (bands at 20 k-points) and 25 s (bands at 89 k-points) on 4 vCPUs (Intel Xeon).", "HSE06 single point with band energies (9 atoms, 60 k-points, bands at 8 k-points): 16 s on 16 vCPUs (AMD EPYC 9R45).", "r²SCAN+SOC single point with band energies (9 atoms, 48 k-points, with a search for the band edges over many further k-points): 5 s on 16 vCPUs (AMD EPYC).", "r²SCAN+SOC single point with independent-particle optics (9 atoms, 81 k-points, 2,187-point k-mesh for the optics, 174 bands): 6.3 min on 16 vCPUs (Intel Xeon).", "r²SCAN single point with independent-particle optics (9 atoms, 81 k-points, 2,187-point k-mesh for the optics, 87 bands): 40 s on 16 vCPUs (Intel Xeon).", "r²SCAN single point with independent-particle optics (9 atoms, 81 k-points, 87 bands, k·p interpolation between the k-points): 42 s on 4 vCPUs (Intel Xeon).", "Together these used 2.1 vCPU-hours."]}}